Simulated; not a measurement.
{"formula": "ZnAlVO4", "space_group": "Imma", "property": "infrared spectrum", "method": {"name": "r²SCAN+U (U = 1 eV on V), from the harmonic vibrations at Γ and the Born charges, with those charges from Berry phases, and with the electronic permittivity in HSE06", "program": "dft", "known_error": "In our tests of r²SCAN on 200 measured infrared and Raman lines of 41 crystals, half of the frequencies were within 1.6% and nine in ten within 7%, soft ones worst, but no intensity was compared with a measurement; none of those tests was on a magnet."}, "notes": ["In our tests HSE06's electronic permittivity was 5% below the measured one in MnO, and 7 to 25% below PBEsol+U's in four oxides.", "By symmetry, the optical modes are 5Ag + 2B1g + 4B2g + 4B3g, seen in Raman spectra alone; 8B1u + 6B2u + 6B3u, seen in infrared spectra alone; and 4Au, seen in neither.", "Only a few kinds of bond are examined in naming a mode's motion, so it may also stretch others.", "The magnetic order has less symmetry than the atoms, and the modes are averaged over its domains, so any splitting that it causes is left out.", "The lines are at their harmonic, transverse frequencies. Stability away from Γ wasn't calculated. Intensities are areas, averaged over directions and for a mole of the formula as it's written. A relative one has the largest as 100, and is null where symmetry forbids the line. Brackets give the direction of the field that is absorbed. Only the main shares of the kinetic energy are given.", "The remaining notes are on the crystal's structure and ground state.", "In our tests on oxides, the gap in r²SCAN with a U missed measured ones by 0.5 eV on average, and was about as often too wide as too narrow.", "r²SCAN+U can choose the wrong magnetic order, or give one to a crystal that really has none."], "caution": "Some of these results are doubtful; see the notes after them.", "values": {"infrared_active_lines": 20, "strongest_line_cm-1": 484, "its_intensity_km_per_mol": 1017, "total_intensity_km_per_mol": 5074, "highest_polar_longitudinal_frequency_cm-1": 769, "lines": [{"frequency_cm-1": 152, "symmetry": "B3g", "relative_intensity": null, "raman_active": true, "kinetic_energy": "Zn 72%, O 28%"}, {"frequency_cm-1": 180, "symmetry": "B2g", "relative_intensity": null, "raman_active": true, "kinetic_energy": "Zn 95%"}, {"frequency_cm-1": 187, "symmetry": "Ag", "relative_intensity": null, "raman_active": true, "kinetic_energy": "Zn 95%"}, {"frequency_cm-1": 189, "symmetry": "B2u (∥ b)", "relative_intensity": 4, "raman_active": false, "kinetic_energy": "Zn 53%, V 33%"}, {"frequency_cm-1": 191, "symmetry": "Au", "relative_intensity": null, "raman_active": false, "kinetic_energy": "V 70%, O 17%"}, {"frequency_cm-1": 200, "symmetry": "B1u (∥ c)", "relative_intensity": 4, "raman_active": false, "kinetic_energy": "Zn 58%, V 19%"}, {"frequency_cm-1": 201, "symmetry": "B3u (∥ a)", "relative_intensity": 6, "raman_active": false, "kinetic_energy": "Zn 61%, O 18%"}, {"frequency_cm-1": 213, "symmetry": "B2u (∥ b)", "relative_intensity": 0, "raman_active": false, "kinetic_energy": "V 64%, O 19%"}, {"frequency_cm-1": 227, "symmetry": "B3u (∥ a)", "relative_intensity": 0, "raman_active": false, "kinetic_energy": "Al 53%, V 24%, O 22%"}, {"frequency_cm-1": 248, "symmetry": "B3g", "relative_intensity": null, "raman_active": true, "kinetic_energy": "O 77%, Zn 23%"}, {"frequency_cm-1": 329, "symmetry": "B1u (∥ c)", "relative_intensity": 0, "raman_active": false, "kinetic_energy": "V 70%, Al 25%"}, {"frequency_cm-1": 347, "symmetry": "Au", "relative_intensity": null, "raman_active": false, "kinetic_energy": "Al 76%, V 21%"}, {"frequency_cm-1": 352, "symmetry": "B1g", "relative_intensity": null, "raman_active": true, "kinetic_energy": "O 100%", "motion": "stretches Al–O"}, {"frequency_cm-1": 372, "symmetry": "B2g", "relative_intensity": null, "raman_active": true, "kinetic_energy": "O 98%", "motion": "stretches Al–O"}, {"frequency_cm-1": 409, "symmetry": "Ag", "relative_intensity": null, "raman_active": true, "kinetic_energy": "O 100%"}, {"frequency_cm-1": 410, "symmetry": "B2u (∥ b)", "relative_intensity": 86, "raman_active": false, "kinetic_energy": "V 48%, O 37%"}, {"frequency_cm-1": 428, "symmetry": "B1g", "relative_intensity": null, "raman_active": true, "kinetic_energy": "O 100%"}, {"frequency_cm-1": 428, "symmetry": "B1u (∥ c)", "relative_intensity": 24, "raman_active": false, "kinetic_energy": "V 35%, Al 33%, O 24%"}, {"frequency_cm-1": 432, "symmetry": "B3u (∥ a)", "relative_intensity": 12, "raman_active": false, "kinetic_energy": "Al 60%, O 28%"}, {"frequency_cm-1": 441, "symmetry": "B2u (∥ b)", "relative_intensity": 2, "raman_active": false, "kinetic_energy": "O 81%, V 15%"}, {"frequency_cm-1": 454, "symmetry": "Au", "relative_intensity": null, "raman_active": false, "kinetic_energy": "O 81%"}, {"frequency_cm-1": 462, "symmetry": "B3u (∥ a)", "relative_intensity": 41, "raman_active": false, "kinetic_energy": "O 64%, Al 34%", "motion": "stretches Al–O"}, {"frequency_cm-1": 463, "symmetry": "Ag", "relative_intensity": null, "raman_active": true, "kinetic_energy": "O 96%", "motion": "stretches Zn–O"}, {"frequency_cm-1": 468, "symmetry": "B3g", "relative_intensity": null, "raman_active": true, "kinetic_energy": "O 95%", "motion": "stretches Zn–O"}, {"frequency_cm-1": 469, "symmetry": "B2u (∥ b)", "relative_intensity": 54, "raman_active": false, "kinetic_energy": "O 59%, Al 32%"}, {"frequency_cm-1": 484, "symmetry": "B1u (∥ c)", "relative_intensity": 100, "raman_active": false, "kinetic_energy": "O 57%, Al 31%", "motion": "stretches Al–O"}, {"frequency_cm-1": 493, "symmetry": "B3u (∥ a)", "relative_intensity": 72, "raman_active": false, "kinetic_energy": "O 67%, V 20%", "motion": "stretches Al–O"}, {"frequency_cm-1": 508, "symmetry": "B2g", "relative_intensity": null, "raman_active": true, "kinetic_energy": "O 98%", "motion": "stretches Zn–O"}, {"frequency_cm-1": 545, "symmetry": "Au", "relative_intensity": null, "raman_active": false, "kinetic_energy": "O 99%", "motion": "stretches Al–O"}, {"frequency_cm-1": 553, "symmetry": "B1u (∥ c)", "relative_intensity": 0, "raman_active": false, "kinetic_energy": "O 96%", "motion": "stretches Al–O"}, {"frequency_cm-1": 583, "symmetry": "B1u (∥ c)", "relative_intensity": 2, "raman_active": false, "kinetic_energy": "Al 68%, V 24%"}, {"frequency_cm-1": 602, "symmetry": "B2u (∥ b)", "relative_intensity": 46, "raman_active": false, "kinetic_energy": "O 58%, Al 31%", "motion": "stretches Al–O and Zn–O"}, {"frequency_cm-1": 606, "symmetry": "B2g", "relative_intensity": null, "raman_active": true, "kinetic_energy": "O 99%", "motion": "stretches Al–O"}, {"frequency_cm-1": 613, "symmetry": "B3u (∥ a)", "relative_intensity": 23, "raman_active": false, "kinetic_energy": "O 71%, V 15%", "motion": "stretches Zn–O and Al–O"}, {"frequency_cm-1": 618, "symmetry": "B3g", "relative_intensity": null, "raman_active": true, "kinetic_energy": "O 100%"}, {"frequency_cm-1": 629, "symmetry": "B1u (∥ c)", "relative_intensity": 21, "raman_active": false, "kinetic_energy": "O 70%, Al 16%"}, {"frequency_cm-1": 636, "symmetry": "Ag", "relative_intensity": null, "raman_active": true, "kinetic_energy": "O 100%"}, {"frequency_cm-1": 693, "symmetry": "B1u (∥ c)", "relative_intensity": 0, "raman_active": false, "kinetic_energy": "O 96%", "motion": "stretches Zn–O and Al–O"}, {"frequency_cm-1": 712, "symmetry": "Ag", "relative_intensity": null, "raman_active": true, "kinetic_energy": "O 100%", "motion": "stretches Zn–O"}]}, "structure": {"cell": {"a": 5.744, "b": 5.838, "c": 8.394}, "sites": [["Zn", "4e", 0, 0.25, 0.6273], ["Al", "4c", 0.25, 0.25, 0.25], ["V", "4a", 0, 0, 0], ["O", "8h", 0, 0.0316, 0.2436], ["O", "8i", 0.2341, 0.25, 0.0213]], "relaxed_in": "r²SCAN+U (U = 1 eV on V)", "starting_structure": "a calculated one from the Alexandria database"}, "ground_state": {"method": "r²SCAN+U", "program": "dft", "energy_above_hull_meV_per_atom": 20, "magnetic_order": "antiferromagnetic"}, "notes_on_the_results": {"notes": ["The second strongest line, at 410 cm⁻¹, is 86% as strong as the strongest, so a small error could make them change places.", "The Born charges, as means over directions and each element's atoms, are 2.24 for Zn, 2.96 for Al, 3.16 for V and −2.09 for O. A line's dipole needn't follow from the mean Born charges, since their principal values run from 2.36 to 3.71 for Al, from 2.57 to 4.29 for V and from −2.50 to −1.74 for O."]}, "run_times": {"this_property": ["r²SCAN+U finite-difference Γ-point phonons with their ground state (28 atoms, 90 k-points, spin-polarised): 17 min on 16 vCPUs (AMD EPYC).", "r²SCAN+U single point with Berry-phase polarisation, 26 runs (28 atoms, 245 k-points, spin-polarised): 25 s to 5.5 min each on 16 vCPUs, summing to 62 min.", "HSE06 single point (28 atoms, 36 k-points, spin-polarised): 14 min on 16 vCPUs (AMD EPYC).", "HSE06 DFPT permittivity and Born charges with their ground state (28 atoms, 36 k-points, further k-points of its own for the field's response, spin-polarised): 4.5 min on 32 vCPUs (AMD EPYC).", "Together these used 27 vCPU-hours."]}}